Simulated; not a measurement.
{"formula": "Cd2Sn2AsP3", "space_group": "C2", "property": "effective masses", "method": {"name": "r²SCAN+rVV10 without spin–orbit coupling or phonons, as the bare bands' conductivity masses, averaged over each edge's carriers at 300 K", "program": "The DFT code and BoltzTraP2 26.3.1", "known_error": "In our tests against HSE06 with spin–orbit coupling, r²SCAN's mean masses were 8% off for the electrons of 12 semiconductors and 13% off for the holes of nine, which were mostly too light."}, "notes": ["A carrier's mass is the harmonic mean over directions.", "The distance to the next band is the least at one k-point, among the states within 0.1 eV of the edge.", "Spin–orbit coupling on its heavy atoms can change the masses markedly."], "caution": "The crystal's structure or ground state is in some doubt; see the notes after the results.", "values": {"electron_mass_mₑ": 0.065, "electron_masses_by_direction_mₑ": {"normal to the bc plane": 0.06, "along b": 0.067, "along c": 0.07}, "electron_density_of_states_mass_mₑ": 0.059, "effective_density_of_conduction_states_at_300_K_per_cm3": 3.6e+17, "conduction_bottom_at": "Γ", "distance_to_the_next_conduction_band_eV": 0.96, "hole_mass_mₑ": 0.37, "hole_masses_by_direction_mₑ": {"normal to the bc plane": 0.29, "along b": 0.41, "along c": 0.45}, "hole_density_of_states_mass_mₑ": 0.45, "effective_density_of_valence_states_at_300_K_per_cm3": 7.5e+18, "valence_top_at": "Γ", "distance_to_the_next_valence_band_eV": 0.05}, "structure": {"cell": {"a": 13.078, "b": 5.941, "c": 5.977, "beta": 116.98}, "sites": [["Cd", "4c", 0.1296, 0, 0.87], ["Sn", "4c", 0.1257, 0.5111, 0.3787], ["As", "2a", 0, 0.2562, 0], ["P", "2b", 0, 0.7509, 0.5], ["P", "4c", 0.2504, 0.2594, 0.7409]], "relaxed_in": "r²SCAN+rVV10", "starting_structure": "a calculated one from the Open Quantum Materials Database"}, "ground_state": {"method": "r²SCAN+rVV10", "program": "dft", "energy_above_hull_meV_per_atom": 2, "magnetic_order": "none"}, "notes_on_the_results": {"notes": ["The remaining notes are on the crystal's structure and ground state.", "At its size, the gap in r²SCAN+rVV10 is typically 20 to 40% too narrow, by our tests, and can be under half the real one."]}, "run_times": {"this_property": ["r²SCAN+rVV10 single point with band energies, 5 runs (8 atoms, 128 k-points): from 13 s (bands at 72 k-points) to 34 s (bands at 320 k-points) on 16 vCPUs, summing to 96 s.", "r²SCAN+rVV10 single point with band energies (8 atoms, 128 k-points, bands at 22 k-points): 38 s on 4 vCPUs (Intel Xeon).", "BoltzTraP2, band interpolation and Boltzmann transport (8 atoms, 4 bands, 612 irreducible k-points): 24 s on 4 vCPUs (Intel Xeon).", "Together these used 30 vCPU-minutes."]}}